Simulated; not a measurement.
{"formula": "GdSi2", "space_group": "I4_1/amd", "property": "orbital make-up of the electronic states", "method": {"name": "r²SCAN, with Löwdin's projections of the states", "program": "our DFT code", "known_error": "In our tests on 61 crystals, our DFT code and VASP agreed within 0.05 eV on a centre and 1 point on a share nine times in ten, but another choice of orbitals often changes a share by 10 to 60% of itself, and typically moves a centre by 0.1 eV, or by 0.3 for an early metal's d and 0.7 for a metal's p."}, "notes": ["Our DFT code projects the states on free atoms' orbitals, made orthogonal by Löwdin's method, and our own script averages over energy, so counts and shares are approximate.", "A shell's centre is the mean energy of the middle 80% of its filled states, over all its element's atoms, and its marks are the means around their 10% and 90% points. Its count includes its share of the bonds, so a formally empty shell has one too.", "r²SCAN puts Gd's filled 4f states about 3 eV too high, and its empty ones too low.", "Energies are from the Fermi level, and states are counted down to −12 eV, or −17 for Gd 5d and Si 3p. A shell may have gaps between its marks, so its centre is a mean and needn't be a level. Weight in a distant band can pull a mark far out, and the centre too.", "Densities of states are of both spins, and are converged to about 5%, except beside narrow peaks and in dips. Those at the Fermi level are averaged over about 0.1 eV, so beside a steep edge they take in its tail.", "The rest of the states lies in shells that aren't named, such as most elements' outer s, or in no orbital, as between the atoms. Most metals' empty p shells aren't projected on, so their neighbours' counts and shares take in part of that weight.", "The d shell of Gd is wide enough to take in part of the neighbours' states, so its weight in the filled states and at the Fermi level can be too high.", "These states are calculated without spin–orbit coupling, which would split Gd 4f.", "The remaining notes are on the crystal's structure and ground state.", "r²SCAN can choose the wrong magnetic order in a metal."], "caution": "The crystal's structure or ground state is in some doubt; see the notes after the results.", "values": {"filled_shells": {"Gd 5d": {"electrons_per_atom": 2.3, "centre_eV": -3.08, "lower_mark_eV": -9.0, "upper_mark_eV": -0.5}, "Gd 4f": {"electrons_per_atom": 7.1, "centre_eV": -5.47, "lower_mark_eV": -5.5, "upper_mark_eV": -5.4}, "Si 3p": {"electrons_per_atom": 2.8, "centre_eV": -4.38, "lower_mark_eV": -8.8, "upper_mark_eV": -1.5}}, "states_at_the_fermi_level_per_eV_per_atom": 0.46, "mean_states_per_eV_per_atom_in_ranges_from_the_fermi_level": {"−1.5 to 0 eV": 0.33, "−0.3 to 0 eV": 0.46, "0 to 0.3 eV": 0.47, "0 to 1.5 eV": 0.82}, "shares_at_the_fermi_level_percent": {"Gd 5d": 33, "Si 3p": 33, "Gd 4f": 8, "the rest": 26}, "states_at_the_fermi_level_per_eV_per_atom_of_its_element": {"Gd 5d": 0.46, "Gd 4f": 0.11, "Si 3p": 0.23}}, "structure": {"origin_choice": 2, "cell": {"a": 4.077, "c": 14.03}, "sites": [["Gd", "4a", 0, 0.75, 0.125], ["Si", "8e", 0, 0.25, 0.2912]], "relaxed_in": "r²SCAN", "starting_structure": "a calculated one from the Materials Project"}, "ground_state": {"method": "r²SCAN", "program": "our DFT code", "energy_above_hull_meV_per_atom": 41, "magnetic_order": "antiferromagnetic"}, "notes_on_the_results": {"notes": ["Within 1.5 eV of the Fermi level the density of states, per eV and atom and averaged over about 0.1 eV, is highest (3.68) at the upper end of that range. Within 1.5 eV of the Fermi level it is lowest (0.20) at −1.20 eV.", "The remaining notes are on the crystal's structure and ground state.", "In its magnetic order, a distortion strains the crystal by up to 0.5%, which is averaged out in the structure that is given."]}, "run_times": {"this_property": ["Our DFT code, r²SCAN single point with density of states (12 atoms, 405 k-points, 2,601-point k-mesh for the density of states, spin-polarised): 83 s on 16 vCPUs (AMD EPYC)."]}}